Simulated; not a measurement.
{"film": "amorphous Ga–Zn oxide (Ga:Zn = 1:1)", "defect": "two H in an oxygen vacancy", "method": "Plane-wave PAW DFT in VASP 6.6.1, with the potentials In_d, Ga_d_GW, Zn, O and H, at 450 eV, in a periodic amorphous cell of about 72 metal atoms, made self-consistent at the one k-point (¼, ¼, ¼). Each run begins with a rough one in PBEsol, which in a charged cell gives a BRMIX warning, as it starts from neutral atoms. Every run is a single point at a structure that r²SCAN relaxed in our DFT code, in a cell that a learned potential had quenched. A defect's structure is a minimum from a search about one site. It needn't be the lowest there, nor its charge the stable one. The cell has one defect for about 100 O, and a uniform background cancels any charge. Its O are matched to the perfect film's by the least movement, which also names any vacant site, and a distance from the defect is from the nearest of that site and its H. r²SCAN and LAK are meta-GGAs, and HSE06 is a screened hybrid. A quadrupole coupling, as NMR sees it, is C_Q = eQV_zz/h, where V_zz is the largest principal value in size of the electric field gradient at the nucleus, with the atoms at rest and no spin. η is that tensor's asymmetry, from 0 to 1, and near 1 the sign of C_Q means little. Q is 2.85783 for ²H, −25.58 for ¹⁷O, 772 for ¹¹⁵In, 107 for ⁷¹Ga and 122 for ⁶⁷Zn, in mb (Pyykkö, Mol. Phys. 116, 1328, 2018), the last good to 8%. The cores are frozen, so their polarisation is left out. The atoms described are any H, any hydroxyl's O, the nearest metal to any H on metal and, where electrons are trapped, the nearby metal or pair of metals whose spheres gain most s electrons in r²SCAN. Beside an H, those must also match the metals that hold the electrons in our DFT code. If that leaves no O or no metal, the most changed one is added, which is that within 4 Å whose 1s level the defect moves most, up or down. In, Ga and Zn count as bonded to O within 2.65, 2.35 and 2.5 Å, and to H within 2.45, 2.2 and 2.25, and H to O within 1.3.", "film's_making": "The film is modelled by 8 cubic, periodic and stoichiometric cells of 162 atoms, with no surface and no hydrogen of their own. A learned potential cooled each from a melt, at 10 K/ps from 1,900 to 700 K, at no pressure. r²SCAN relaxed the cells to zero pressure, though a cube keeps a shear stress of about 1 GPa, and aged them: it put a vacancy (neutral, and +2) or a proton at each O, or a hydride beside each metal atom, relaxed, undid that and relaxed again, and kept any form that was over 0.04 eV lower with no O–O or metal–metal bond. A wider search can still find lower ones. A sputtered or ALD film isn't made so, and its structure may differ.", "known_errors": "Against PySCF's r²SCAN with all electrons in 11 small molecules, the gradients at In, Ga and Zn were on average 10 to 12% too small with the usual potentials, and 2 to 4% with semicore ones, which free the next s and p shells. With either they were about 4% too small at O, and 3% too large at H. In four cells of amorphous InGaZnO₄, semicore potentials raised In's by 10%, Ga's by 9% and Zn's by 4%. No value here is corrected for that. In five defects' cells with the usual potentials, a cutoff of 600 eV or four k-points moved an element's in r²SCAN by under 1% on average. No larger cell was tried, and no second code has repeated a film.", "lab_check": "Against seven measured couplings of Zn, Ga and O in crystalline oxides and hydroxides, r²SCAN's median miss was 20%, which misses our bar of 15%, LAK's 20% and HSE06's 18%. r²SCAN's were 20 to 26% too small at three Ga, 43% at the one Zn, and up to 17% too large at three O. With semicore potentials, which we tried afterwards, its median miss was 18%. We found none at In or H, or in a film.", "series": "Quadrupole couplings: pairs of H in oxygen vacancies in amorphous Ga–Zn oxide (Ga:Zn = 1:1)", "cell": {"name": "cell 3, site 78", "atoms_with_no_defect": "Ga36 Zn36 O90", "side_Å": 12.71, "film's_density_g/cm³": 5.17}, "charge": "0", "hydrogen_is": "two H on metals", "metals_about_the_vacant_site_in_the_perfect_film": "GaZn2", "atoms_within_4_Å_of_the_defect_or_described_below,_by_their_numbers_in_this_cell,_xyz_in_Å": "the vacant site: 1.19 1.36 0.85; H 161: 0.00 0.00 0.00; H 162: 1.45 1.67 0.67; Ga 19: 0.53 2.99 0.61; Zn 43: -1.03 -1.28 -0.47; Zn 56: -0.39 0.21 1.72; Zn 46: 2.51 0.69 -0.43; O 155: -1.04 -1.62 1.59; O 114: 0.54 0.82 3.39; O 105: 3.12 3.19 2.32; O 121: 1.48 4.38 -0.06; Zn 69: 1.70 2.42 3.42; O 98: 0.22 3.50 2.45; O 128: 3.45 2.19 -1.38; O 90: 1.81 0.39 -2.26; O 104: -1.06 2.89 -0.28; O 138: -2.85 -0.85 -0.92; O 86: -1.87 1.50 2.00; O 94: 3.51 -0.71 0.34; O 132: -0.35 -2.25 -2.21; Zn 38: 1.32 -1.37 -2.64; O 140: 1.89 -2.51 -1.07; Zn 47: 3.06 4.66 1.07; Ga 20: 4.71 2.35 2.36; Zn 68: 0.12 -2.83 2.54; Ga 2: -1.54 3.08 2.91; O 160: 4.56 0.60 2.88; Ga 11: -2.79 2.81 0.39", "nuclei": [{"nucleus": "²H of atom 161", "is": "an H on metal", "neighbours_(and_how_many_O_each_metal_has)": "Zn at 1.71 Å (3 O), Zn at 1.77 Å (3 O); nearest O at 2.50 and 2.92 Å", "C_Q_MHz": {"r²SCAN": -0.037, "LAK": -0.038, "HSE06": -0.038}, "η": {"r²SCAN": 0.83, "LAK": 0.82, "HSE06": 0.84}}, {"nucleus": "²H of atom 162", "is": "an H on metal", "neighbours_(and_how_many_O_each_metal_has)": "Ga at 1.61 Å (3 O), Zn at 1.82 Å (3 O); nearest O at 2.80 and 2.80 Å", "C_Q_MHz": {"r²SCAN": 0.08, "LAK": 0.083, "HSE06": 0.083}, "η": {"r²SCAN": 0.2, "LAK": 0.2, "HSE06": 0.21}}, {"nucleus": "¹⁷O of atom 114", "is": "the most changed O within 4 Å", "neighbours_(and_how_many_O_each_metal_has)": "Ga at 1.84 Å (4 O), Zn at 1.98 Å (4 O), Zn at 2.01 Å (3 O)", "from_the_defect_Å": 2.67, "in_the_perfect_film": "Ga at 1.81 Å (4 O), Zn at 1.94 Å (4 O), Zn at 2.03 Å (4 O)", "moved_from_there_Å": 0.24, "in_the_perfect_film_in_r²SCAN": {"C_Q_MHz": 4.45, "η": 0.87}, "C_Q_MHz": {"r²SCAN": 5.42, "LAK": 5.05, "HSE06": 5.57}, "η": {"r²SCAN": 0.45, "LAK": 0.47, "HSE06": 0.47}}, {"nucleus": "⁶⁷Zn of atom 43", "is": "the nearest metal to an H on metal", "neighbours": "O at 1.92, 2.09 and 2.11 Å; H at 1.71 Å; nearest metal Zn at 2.72 Å", "from_the_defect_Å": 1.71, "in_the_perfect_film": "O at 1.90, 1.93, 2.04 and 2.29 Å; nearest metal Ga at 2.84 Å", "moved_from_there_Å": 0.65, "in_the_perfect_film_in_r²SCAN": {"C_Q_MHz": 34.3, "η": 0.37}, "C_Q_MHz": {"r²SCAN": -18.4, "LAK": -18.6, "HSE06": -18.9}, "η": {"r²SCAN": 0.9, "LAK": 0.92, "HSE06": 0.89}}, {"nucleus": "⁷¹Ga of atom 19", "is": "the nearest metal to an H on metal", "neighbours": "O at 1.81, 1.83 and 1.94 Å; H at 1.61 Å; nearest metal Ga at 3.05 Å", "from_the_defect_Å": 1.61, "in_the_perfect_film": "O at 1.79, 1.82, 1.83 and 1.96 Å; nearest metal Zn at 2.99 Å", "moved_from_there_Å": 0.06, "in_the_perfect_film_in_r²SCAN": {"C_Q_MHz": 22.9, "η": 0.82}, "C_Q_MHz": {"r²SCAN": 17.4, "LAK": 17.4, "HSE06": 17.8}, "η": {"r²SCAN": 0.2, "LAK": 0.2, "HSE06": 0.17}}], "other_atoms_within_4_Å": {"columns": "the atom (and its neighbours), its distance from the defect in Å, C_Q in MHz in the perfect film in r²SCAN, the same here in r²SCAN, LAK and HSE06, and η here in r²SCAN", "rows": ["Zn 56 (3 O and 1 H, was 4 O) 1.77 -21.0 -19.4 -19.6 -19.9 0.49", "Zn 46 (3 O and 1 H, was 4 O) 1.82 24.9 -22.8 -23.0 -24.0 0.47", "O 155 (Zn4, was Zn3) 2.50 5.20 0.98 1.03 0.92 0.66", "O 105 (GaZn2) 2.80 5.25 5.13 4.76 5.30 0.22", "O 121 (Ga2Zn) 2.80 4.53 4.41 4.13 4.53 0.47", "Zn 69 (4 O) 2.82 28.4 26.7 27.3 27.2 0.63", "O 98 (Ga2Zn2) 2.84 2.93 3.02 2.93 3.10 0.57", "O 128 (Ga2Zn) 2.91 4.64 4.74 4.33 4.95 0.43", "O 90 (GaZn2) 2.92 3.36 3.64 3.36 3.79 0.54", "O 104 (Ga2Zn) 2.95 5.10 5.19 4.81 5.40 0.91", "O 138 (GaZn2) 3.11 4.98 5.35 4.93 5.54 0.45", "O 86 (Ga2Zn2) 3.12 -2.46 -2.42 -2.36 -2.52 0.79", "O 94 (GaZn2) 3.15 5.25 5.27 4.80 5.47 0.81", "O 132 (GaZn3) 3.17 -1.98 -2.69 -2.57 -2.70 0.70", "Zn 38 (4 O) 3.25 -25.1 -23.6 -23.8 -24.6 0.78", "O 140 (Ga2Zn) 3.32 -4.30 -4.43 -4.20 -4.62 0.75", "Zn 47 (4 O) 3.42 -12.4 -12.2 -12.4 -12.7 0.48", "Ga 20 (4 O) 3.74 13.9 13.7 13.8 14.5 0.69", "Zn 68 (4 O) 3.80 -23.9 -30.8 -30.8 -32.9 0.39", "Ga 2 (4 O) 3.82 17.2 13.6 13.7 14.1 0.95", "O 160 (GaZn2) 3.97 4.37 4.93 4.62 5.07 0.41", "Ga 11 (5 O) 3.97 -29.5 -26.9 -27.0 -28.0 0.51"]}, "run_times": ["r²SCAN ground state, with core levels and field gradients, in VASP, 2 runs (162 to 163 atoms): 385 to 702 s each on 16 vCPUs (Intel Xeon).", "LAK ground state, with core levels and field gradients, in VASP (163 atoms): 757 s on 16 vCPUs (Intel Xeon).", "HSE06 ground state, with core levels and field gradients, in VASP (163 atoms): 3,598 s on 16 vCPUs (Intel Xeon)."]}